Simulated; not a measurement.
{"formula": "CrSiF6", "space_group": "P-1", "property": "band gap", "method": {"name": "HSE06, without phonons or spin–orbit coupling", "program": "dft", "known_error": "In our tests on 44 magnetic insulators of 3d metals, HSE06 missed the measured gap, mostly an edge of absorption, by 0.7 eV on average, and was usually too wide."}, "notes": ["The least direct gap is taken within one spin.", "HSE06's band edges were sought on its k-mesh, at points where the ground state's bands lie at or near their edges, and where its own levels pointed to a narrower gap. So a place that symmetry doesn't fix is usually taken from those bands, and is only rough.", "Excitations within a partly filled d shell can absorb light far below this gap.", "Coordinates of k are in the reciprocal axes of the conventional cell.", "The remaining notes are on the crystal's structure and ground state.", "r²SCAN+U can choose the wrong magnetic order, or give one to a crystal that really has none."], "caution": "The crystal's structure or ground state is in some doubt; see the notes after the results.", "structure": {"cell": {"a": 4.834, "b": 5.013, "c": 5.143, "alpha": 63.45, "beta": 89.63, "gamma": 61.05}, "sites": [["Cr", "1a", 0, 0, 0], ["Si", "1f", 0.5, 0, 0.5], ["F", "2i", 0.1585, 0.1215, 0.2668], ["F", "2i", 0.2664, 0.1283, 0.7222], ["F", "2i", 0.4265, 0.4043, 0.2934]], "relaxed_in": "r²SCAN+U (U = 1 eV on Cr)", "starting_structure": "a calculated one from the Alexandria database"}, "values": {"band_gap_eV": 4.16, "gap_type": "indirect", "valence_top_at": "zone-boundary point k = (0, 0.5, 0.5)", "conduction_bottom_at": "zone-boundary point k = (0.5, 0.5, 0.5)", "least_direct_gap_eV": 4.19, "least_direct_gap_at": "near k = (−0.45, 0.27, 0.47)", "sizes_of_the_largest_moments_within_atomic_spheres_μB": {"Cr": 3.2}}, "ground_state": {"method": "r²SCAN+U", "program": "dft", "energy_above_hull_meV_per_atom": 0, "band_gap_eV": 2.05, "magnetic_order": "ferromagnetic", "kind_of_order_is_decided_in_this_method": false}, "notes_on_the_results": {"notes": ["Both edges belong to the majority spin.", "The remaining notes are on the crystal's structure and ground state.", "The lowest calculated mixture of competing phases rests on the fitted energy of Cr, with which that metal's compounds are usually off by 0.1 eV for each of its atoms, and seldom by over 0.3. Alloys and other metal-rich compounds of Cr are left out in r²SCAN+U, and one of them might lower the mixture.", "The magnetic order is undecided, since the lowest states are too close to rank with confidence.", "The gap depends on the order: in r²SCAN+U and on the same k-points, another state, with opposed spins and no net moment, has a gap that is 0.07 eV wider."]}, "run_times": {"this_property": ["HSE06 single point with band energies (8 atoms, 80 k-points, bands at 6 k-points, spin-polarised): 22 s on 16 vCPUs (AMD EPYC)."]}}